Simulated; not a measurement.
{"formula": "Sr2Mg3Pd2", "space_group": "C2/m", "property": "electric field gradients and quadrupole couplings", "method": {"name": "r²SCAN", "program": "our DFT code", "known_error": "In our tests on 74 crystals, 83 quadrupole couplings of various elements lay typically 10% from the measured ones, and within 25% four times in five, though small ones can be far off."}, "notes": ["The gradients are for atoms at rest. Vzz is the tensor's principal value of largest size. A coupling is the size of eQVzz/h, for the isotope's tabulated quadrupole moment Q (Stone, IAEA, INDC(NDS)-0833, 2021). A site's number counts its element's sites in the structure's order.", "The gradient at Pd is what is left of large parts that cancel. In our repeats of gradients over 0.3 × 10²¹ V/m² that passed our other checks, our DFT code's and VASP's sizes differed by over a quarter at 3 of 36 sites of Pd and 12 of 55 of Pt."], "caution": "Some of these results are doubtful; see the notes after them.", "structure": {"cell": {"a": 11.308, "b": 4.36, "c": 7.951, "beta": 115.82}, "sites": [["Sr", "4i", 0.3598, 0, 0.2211], ["Mg", "2a", 0, 0, 0], ["Mg", "4i", 0.1475, 0, 0.4323], ["Pd", "4i", 0.3642, 0, 0.7912]], "relaxed_in": "r²SCAN", "starting_structure": "a calculated one from the Alexandria database"}, "values": {"sites": {"Sr": {"Vzz_1e21_V_per_m2": -5.05, "asymmetry": 0.47, "isotope": "87Sr", "quadrupole_coupling_size_MHz": 37.2, "highest_NQR_line_MHz": 6.09}, "Mg1": {"Vzz_1e21_V_per_m2": 2.2, "asymmetry": 0.11, "Vzz_axis": "at 89° to its shortest bond (to Pd)", "isotope": "25Mg", "quadrupole_coupling_size_MHz": 10.6, "highest_NQR_line_MHz": 3.17}, "Mg2": {"Vzz_1e21_V_per_m2": 1.24, "asymmetry": 0.63, "Vzz_axis": "at 69° to its shortest bond (to Pd)", "isotope": "25Mg", "quadrupole_coupling_size_MHz": 5.94, "highest_NQR_line_MHz": 1.67}, "Pd": {"Vzz_1e21_V_per_m2": -5.73, "asymmetry": 0.89, "isotope": "105Pd", "quadrupole_coupling_size_MHz": 91.5, "highest_NQR_line_MHz": 24.6}}}, "ground_state": {"method": "r²SCAN", "program": "our DFT code", "energy_above_hull_meV_per_atom": 11, "magnetic_order": "none"}, "notes_on_the_results": {"notes": ["At Sr and Pd, a coarser mesh of k-points may change the gradient by up to a quarter, or by 0.04 × 10²¹ V/m² where it is small.", "Where the asymmetry is near 1, Vzz's sign and axis say little."]}, "run_times": {"this_property": ["Our DFT code, r²SCAN single point with electric field gradients, 2 runs (7 atoms): 12 s (1,152 k-points) and 25 s (2,304 k-points) on 16 vCPUs (AMD EPYC)."]}}